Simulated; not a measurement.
{"formula": "Sc2Se2S", "space_group": "Immm", "property": "Bader charges", "method": {"name": "r²SCAN, with Bader's analysis of the density", "program": "our DFT code", "known_error": "In our tests on over 100 crystals, our DFT code's and VASP's mean charges of an element differed by 0.01 e in the median, and by about 0.3 e at most, in perchlorates, where our DFT code's match a calculation with all the electrons."}, "notes": ["A Bader charge is not an oxidation state: in a salt it's usually smaller, and in an alloy it also counts how the atoms share the space.", "Our own script averages the atoms' charges, and gives any maximum of the density on a bond between two like atoms of a non-metal or metalloid to those atoms."], "structure": {"cell": {"a": 3.731, "b": 5.397, "c": 11.519}, "sites": [["Sc", "4i", 0, 0, 0.1571], ["Se", "4j", 0.5, 0, 0.3235], ["S", "2b", 0, 0.5, 0.5]], "relaxed_in": "r²SCAN", "starting_structure": "a calculated one from the Alexandria database"}, "values": {"mean_charges_e": {"Sc": 1.83, "Se": -1.18, "S": -1.3}, "mean_basin_volumes_Å3": {"Sc": 10.5, "Se": 32.2, "S": 30.5}}, "ground_state": {"method": "r²SCAN", "program": "our DFT code", "energy_above_hull_meV_per_atom": 35, "magnetic_order": "none"}, "notes_on_the_results": {"notes": ["The remaining notes are on the crystal's structure and ground state.", "At its size, the gap in r²SCAN is typically 20 to 40% too narrow, by our tests, and can be under half the real one."]}, "run_times": {"this_property": ["Our DFT code, r²SCAN single point with Bader charges (5 atoms, 320 k-points): 9 s on 4 vCPUs (AMD EPYC)."]}}